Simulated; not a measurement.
{"step": "SiClF2* → SiClF* + F*", "face": "CoSi₂(111)", "about": "Part of a network of reactions for the thermal atomic layer deposition of CoSi2 on itself. The slab was cut from the crystal at rev-vdW-DF2's lattice (a = 5.349 Å), and is 10.7 Å thick, with its lowest 50% of atoms held and Si outermost. In rev-vdW-DF2 it had the lowest surface energy of 18 endings of 9 low-index faces that aren't polar, each in its smallest cell, at chemical potentials midway between those of the film's equilibria with its two neighbouring solids. In rev-vdW-DF2's tests of this slab with Cl, CO and an adatom, a finer k-mesh than the energies' moved an energy of adsorption by up to 0.02 eV (1.6%), a wider cell (where the site was the same) by 0.01 eV (1.2%), and more held layers by 0.09 eV (7.5%), where the percentages are of those energies' mean size.", "method": "Plane-wave PAW DFT in our DFT code. rev-vdW-DF2 made the structures and vibrations, from starts that learned potentials proposed, and r²SCAN+rVV10, optB88-vdW and RPBE are single points on those structures. optB88-vdW is close kin to rev-vdW-DF2, so their agreement shows little, and RPBE has no dispersion, so it binds large fragments too weakly. A star marks what is adsorbed. Each fragment is alone in its cell on a clean face, where a film that grows is crowded and rough. Energies are electronic, with no zero-point energy unless they say so. The slab is Co36Si72, with its lowest 54 atoms held, in a cell of 1.12 nm² by 27.5 Å, with a dipole correction. Its k-mesh is 2×2 shifted for structures and 3×3 shifted for energies, which are extrapolated from a Gaussian smearing of 0.2 eV. Each energy had a search for lower electronic states. rev-vdW-DF2's also tested for a magnet, and the other methods have spin only where it found one. Wavenumbers are with the slab held still, so by the reduced mass the stretch of a bond to one of its atoms is too low, by up to about half where that atom is much the lighter. Reactants and products are each at their lowest found, and apart, from runs that aren't among those timed here. Atoms count as bonded within 1.22 times the sum of their covalent radii plus 0.1 Å, and hollows of different stacking aren't told apart.", "search": "The learned potential PET-MAD began 18 scans and 40 guesses with the bonds half made, and refined the lowest, which it also tried at 24 other places. Another learned potential climbed from 32 copies of the lowest tops. DFT tried 3 of the lowest paths, and a lower one may exist. Moves between sites and conformers are taken to be faster than the step. One calculator jumped between all these structures, which is the likely cause of any warning on its trajectory's energy.", "known_errors": ["Against 15 barriers of small molecules on Ru, Rh, Ir and NiAl, derived from measurements (three are those of functionals that match molecular beams, one of them RPBE), the mean absolute error was 0.41 eV (46% of the mean size) in rev-vdW-DF2, 0.50 (55%) in r²SCAN+rVV10, 0.35 (39%) in optB88-vdW and 0.16 (18%) in RPBE. On average rev-vdW-DF2 put the 7 from the gas 0.56 eV (77%) too low, the 5 splittings on the surface 0.29 eV (31%) too low and the 3 recombinations 0.28 eV (22%) too high. In rev-vdW-DF2, 29 differences between them of over 0.2 eV (0.87 on average) were 58% off, and 86% had the right sign. So rev-vdW-DF2 missed our pass mark (0.2 eV and 25%, with differences under 50% off and 85% right in sign). RPBE met it. Trends between faces are barely tested. No measured case had a halogen, a precursor or a large ligand, or was on Mo or a silicide.", "A random 162 steps were searched again on PET-MAD alone, about three times as hard and from another seed. In rev-vdW-DF2 its top was over 0.1 eV lower (about 14% of a typical barrier) in 24, and that much higher in 11. Only 10 of the lower ones were converged saddles that lead to the products, and those were at most 0.5 eV lower.", "As a test of the program alone, VASP made r²SCAN+rVV10 single points on the same structures for 1099 steps of smaller fragments without spin. Its barriers differed from our DFT code's by a mean 0.004 eV (0.6% of their mean size), and by at most 0.03."], "outcome": "The top is a saddle that was converged on DFT's forces, with a negative curvature along its mode. DFT relaxations from its two sides gave the structures before and after it. Those could stop at 0.05 eV/Å, so either may be a shelf and no true minimum.", "top_above_the_reactants_eV": {"rev-vdW-DF2": 0.59, "r²SCAN+rVV10": 0.59, "optB88-vdW": 0.62, "RPBE": 0.6, "range": "0.03 eV, 5% of their mean size (0.03 eV without RPBE)"}, "reaction_energy_eV": {"rev-vdW-DF2": 0.44, "r²SCAN+rVV10": 0.39, "optB88-vdW": 0.47, "RPBE": 0.4, "range": "0.08 eV, 19% of their mean size (0.08 eV without RPBE)", "signs": "agree"}, "rates": {"about": "By transition-state theory, at kT/h over the highest in free energy of the top and the two sides, with no tunnelling, diffusion or count of equivalent paths. Where two fragments meet, a constant is per site, and is to be multiplied by both coverages. The adsorbate's atoms vibrate harmonically on a rigid slab, with imaginary modes and those under 50 cm⁻¹ raised to that, which understates the entropy of what is loosely bound.", "°C": [200, 300, 400], "forward": {"rev-vdW-DF2_zero_point_change_to_the_top_eV": -0.03, "rev-vdW-DF2_prefactor_over_the_top_at_300_°C_per_s": "3.2e+12", "log10_rate_constant_per_s": {"rev-vdW-DF2": [6.4, 7.5, 8.3], "r²SCAN+rVV10": [6.5, 7.6, 8.3], "optB88-vdW": [6.2, 7.3, 8.1], "RPBE": [6.4, 7.5, 8.3], "range": [0.3, 0.3, 0.2], "range_without_RPBE": [0.3, 0.3, 0.2]}}, "backward": {"rev-vdW-DF2_zero_point_change_to_the_top_eV": -0.01, "rev-vdW-DF2_prefactor_over_the_top_at_300_°C_per_s": "2.3e+12", "log10_rate_constant_per_s": {"rev-vdW-DF2": [10.8, 11.1, 11.3], "r²SCAN+rVV10": [10.4, 10.7, 11.0], "optB88-vdW": [10.8, 11.1, 11.3], "RPBE": [10.4, 10.7, 11.0], "range": [0.4, 0.4, 0.3], "range_without_RPBE": [0.4, 0.4, 0.3]}}}, "in_rev-vdW-DF2": {"apart": {"SiClF2*": "Si to 1 Co and 1 Si", "F*": "F to 1 Si", "SiClF*": "Si to 1 Co and 1 Si"}, "along_the_path": {"before": {"eV_against_the_top_on_the_structures_mesh": -0.59, "parting_F1–Si2_Å": 1.62, "bonded": "Si to 1 Co and 1 Si"}, "top": {"eV_against_the_top_on_the_structures_mesh": 0.0, "parting_F1–Si2_Å": 2.37, "bonded": "F to 1 Si; Si to 1 Co and 2 Si"}, "after": {"eV_against_the_top_on_the_structures_mesh": -0.08, "parting_F1–Si2_Å": 3.0, "bonded": "F to 1 Si; Si to 1 Co and 1 Si"}}, "at_the_top": {"bonds_to_the_slab_Å": {"F1–Si(s)": [1.69], "Si2–Co(s)": [2.17], "Si2–Si(s)": [2.59, 2.77]}, "own_bonds_Å": {"Si2–F3": 1.6, "Si2–Cl4": 2.05}, "bader_charge_e": -0.61, "bader_charges_e": {"F1": -0.86, "Si2": 1.82, "F3": -0.85, "Cl4": -0.71}, "work_function_eV": {"clean": 5.15, "with_it": 5.33}, "d_band_centre_of_the_bonded_atoms_when_clean_eV": -1.26, "largest_move_of_a_slab_atom_Å": 0.23, "wavenumbers_cm-1": "110i 45 57 108 131 167 187 236 304 519 557 840", "structure_Å": "F1 0.00 0.00 1.79; Si2 1.64 1.71 1.67; F3 0.49 2.48 2.49; Cl4 2.93 1.12 3.16; Si(s) -0.04 0.17 0.10; Co(s) 1.89 1.35 -0.45; Si(s) 1.96 3.66 0.01"}}, "run_times": ["a search for a fragment's poses with the learned potential PET-MAD (112 atoms): 899 s on 16 vCPUs (Intel Xeon).", "a search for a step's saddles with the learned potential PET-MAD (112 atoms): 1,396 s on 16 vCPUs (Intel Xeon).", "rev-vdW-DF2 search for a saddle and its ends in our DFT code, with the learned potential PET-MAD choosing the steps, 2 runs (112 atoms): 683 to 2,744 s each on 16 vCPUs (AMD EPYC, Intel Xeon).", "rev-vdW-DF2 relaxation of a slab in our DFT code (108 atoms): 32 s on 16 vCPUs (AMD EPYC).", "rev-vdW-DF2 single point on a slab in our DFT code, with a search for lower electronic states, 3 runs (108 to 112 atoms): 19 to 398 s each on 16 vCPUs (AMD EPYC).", "r²SCAN+rVV10 single point on a slab in our DFT code, with a search for lower electronic states, 2 runs (108 to 112 atoms): 115 to 197 s each on 16 vCPUs (AMD EPYC).", "optB88-vdW single point on a slab in our DFT code, with a search for lower electronic states, 2 runs (108 to 112 atoms): 45 to 65 s each on 16 vCPUs (AMD EPYC).", "RPBE single point on a slab in our DFT code, with a search for lower electronic states, 2 runs (108 to 112 atoms): 34 to 41 s each on 16 vCPUs (AMD EPYC).", "searches for saddles and their ends with a learned potential, and not DFT (112 atoms): 45 s on one shared H100.", "rev-vdW-DF2 force constants of an adsorbate by finite differences in our DFT code (112 atoms): 345 s on 16 vCPUs (AMD EPYC)."]}